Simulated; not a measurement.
{"material": "amorphous Si₆₁K₂₈B₁₁ oxide", "family": "silicate glasses and oxynitrides", "design": {"base": "Si", "second": "K", "second_percent": 28, "third": "B", "third_percent": 11, "fourth": null, "fourth_percent": 0, "nitrogen": 0}, "nominal_atomic_percent": {"B": 4.36, "K": 11.09, "O": 60.4, "Si": 24.16}, "method": "One cell of this glass, which learned potentials quenched from the melt and DFT then relaxed. One cell's values scatter about the glass's. Springs kept the hot anions from pairing. So fast a quench leaves more disorder than a real glass has, and the composition may really crystallise or unmix. VASP then calculated the cells in r²SCAN+rVV10 at one k-point, without spin. A cell counts as relaxed if no force is over 0.15 eV/Å. A learned potential proposes how the ions follow a strain or a field, and directions in which it slides are pinned. That can leave one cell's modulus a fifth too high. The moduli are Voigt's averages, an upper bound. Neighbours are counted within 1.32 times the cation's usual distance to its three nearest anions, and their means are over the cations. The mean bond length averages each kind of bond's median. The formation energy is from the elements' crystals and molecules, whose runs had their own cutoff and k-meshes, with no correction. The electrons' responses are plain r²SCAN's. The spectrum is of independent electrons on a finer mesh, with the empty bands raised by HSE06's shift. Tauc's line is fitted where α is 30,000 to 200,000 per cm, and no gap is given where it ends well below the cells' lowest transitions. The index is at 633 nm, from ε∞ in a finite field, with that spectrum's dispersion.", "check_against_measurements": {"summary": "Against measurements on dense films and bulk glasses of oxides and oxynitrides, this method's mean error, and its root-mean-square error in a change, were: density 1% low and 5% (45 cases); Young's modulus 18% low and 21% (29 cases); index 1% high and 3% (34 cases); dielectric constant κ 3% low and 37% (76 cases); Tauc gap 13% low and 23% (31 cases, and 1 with no value). Over amorphous materials of all sorts, they were 1% high and 2% for 50 bond lengths, and 1% high and 13% for 53 coordination numbers. No formation energy or thermal conductivity was compared.", "properties": {"density": {"bar": "met", "least_change_taken_as_resolved": "12%"}, "Young's modulus": {"bar": "missed, with an error in a change of 21% (23% among films), against a bar of 11% and 64% for predicting no change", "least_change_taken_as_resolved": "26%"}, "refractive index": {"bar": "missed, with an error in a change of 4.1% among films, against a bar of 3.5% and 19% for predicting no change", "least_change_taken_as_resolved": "7%"}, "dielectric constant κ": {"bar": "missed, with an error in a change of 37% (45% among films), against a bar of 15% and 90% for predicting no change", "least_change_taken_as_resolved": "57%"}, "Tauc gap": {"bar": "missed, with an error in a change of 23%, against a bar of 9% and 39% for predicting no change", "least_change_taken_as_resolved": "26%"}, "mean bond length": {"bar": "missed, with an error in a change of 2.7% among films, against a bar of 2% and 22% for predicting no change", "least_change_taken_as_resolved": "4%"}, "mean coordination number": {"bar": "missed, with an error in a change of 13% (15% among films), against a bar of 10% and 69% for predicting no change", "least_change_taken_as_resolved": "17%"}}}, "atoms_in_the_cell": {"B": 4, "K": 12, "O": 62, "Si": 25}, "density_g_per_cm3": 2.183, "youngs_modulus_gpa": 31.447, "mean_coordination": 4.683, "mean_bond_length_angstrom": 2.126, "formation_energy_ev_per_atom": -2.784, "bulk_modulus_gpa": 17.565, "shear_modulus_gpa": 13.085, "failures": [], "structure_from_the_learned_potential": {"cubic_cell_side_angstrom": 12.178, "positions_angstrom": {"B": [[5.362, 1.505, 4.362], [4.668, 5.547, 9.147], [3.895, 3.32, 4.181], [0.985, 5.855, 2.618]], "K": [[6.485, 8.179, 8.903], [7.501, 10.315, 1.232], [6.649, 6.049, 12.07], [4.162, 6.563, 4.417], [8.422, 2.731, 11.623], [1.397, 4.56, 10.225], [1.457, 11.312, 9.145], [3.52, 3.261, 7.225], [0.663, 0.831, 5.629], [5.922, 2.753, 1.638], [1.613, 7.694, 7.649], [2.459, 2.378, 1.833]], "O": [[5.985, 3.524, 11.396], [7.441, 6.32, 5.559], [9.924, 5.512, 5.596], [0.909, 0.068, 2.63], [4.045, 4.278, 9.549], [11.666, 8.344, 3.696], [11.899, 9.441, 8.968], [6.075, 5.203, 9.261], [6.476, 8.433, 4.333], [1.488, 9.627, 2.529], [7.25, 0.085, 9.653], [0.243, 3.627, 5.529], [9.294, 4.405, 9.226], [0.971, 2.83, 12.053], [4.117, 6.67, 8.837], [6.558, 10.742, 5.661], [8.926, 11.845, 11.583], [11.015, 6.337, 10.163], [8.709, 6.822, 10.421], [10.139, 6.668, 0.491], [10.621, 10.258, 5.205], [10.81, 4.051, 0.37], [7.846, 4.4, 1.438], [5.945, 2.399, 8.956], [10.42, 8.855, 11.155], [10.065, 5.254, 2.647], [0.21, 5.885, 1.493], [4.555, 0.933, 3.414], [10.608, 3.11, 7.317], [8.846, 12.175, 5.616], [7.204, 9.845, 10.806], [5.77, 0.145, 1.181], [2.453, 11.189, 4.427], [1.843, 8.708, 4.965], [11.217, 7.787, 6.167], [10.775, 0.284, 3.824], [8.146, 4.009, 6.832], [1.1, 4.709, 3.316], [4.15, 4.112, 3.18], [9.141, 8.139, 4.633], [2.408, 10.419, 6.98], [5.437, 10.573, 3.198], [9.563, 6.681, 7.894], [7.773, 6.581, 2.975], [3.305, 11.478, 1.919], [8.162, 4.244, 4.138], [9.358, 10.516, 9.377], [8.702, 10.739, 3.355], [2.27, 5.418, 5.715], [8.527, 2.056, 8.586], [4.921, 2.657, 4.937], [10.874, 11.777, 1.216], [2.589, 2.999, 4.643], [1.654, 7.006, 2.988], [10.785, 1.566, 11.673], [6.599, 0.992, 4.609], [11.578, 2.035, 1.933], [4.299, 9.434, 5.279], [11.831, 5.455, 7.394], [6.763, 0.682, 7.156], [11.394, 11.269, 10.828], [1.012, 3.167, 8.042]], "Si": [[10.496, 12.146, 11.853], [1.577, 4.314, 4.851], [8.431, 5.057, 2.723], [5.72, 9.852, 4.608], [10.807, 9.964, 9.943], [12.098, 3.811, 7.13], [2.758, 9.989, 5.529], [8.108, 11.029, 10.346], [10.131, 7.3, 11.204], [10.675, 6.381, 6.728], [9.626, 5.973, 9.337], [1.098, 8.422, 3.548], [7.241, 0.044, 5.751], [11.692, 2.642, 0.384], [10.853, 5.413, 1.259], [7.091, 1.281, 8.607], [5.589, 3.711, 9.904], [8.386, 4.971, 5.557], [7.733, 7.424, 4.363], [2.049, 11.115, 2.849], [9.162, 3.376, 7.943], [4.861, 11.864, 2.341], [10.636, 8.676, 4.912], [9.646, 11.366, 4.406], [11.521, 0.484, 2.406]]}}, "structure_relaxed_by_dft": {"cubic_cell_side_angstrom": 11.883, "positions_angstrom": {"B": [[5.424, 1.62, 4.199], [4.646, 5.442, 8.329], [4.026, 3.556, 4.353], [1.118, 5.801, 2.691]], "K": [[6.73, 7.802, 8.226], [7.433, 9.878, 1.243], [6.47, 6.061, 11.653], [4.071, 6.575, 5.096], [7.489, 2.057, 11.606], [1.36, 4.289, 9.882], [1.725, 11.249, 9.395], [3.329, 1.87, 7.062], [11.598, 11.821, 6.737], [5.436, 3.17, 1.615], [1.551, 7.587, 7.477], [2.249, 2.525, 2.036]], "O": [[5.277, 3.689, 11.069], [7.213, 6.036, 5.411], [9.689, 5.151, 5.423], [0.932, 0.177, 2.335], [3.851, 4.272, 8.719], [11.42, 8.19, 3.547], [11.683, 9.615, 8.437], [5.971, 5.051, 8.823], [6.273, 8.203, 4.211], [1.601, 9.481, 2.444], [6.781, 11.739, 9.402], [0.27, 3.373, 5.438], [9.125, 4.174, 9.017], [0.908, 2.512, 11.71], [4.301, 6.567, 7.791], [6.515, 10.454, 5.557], [8.585, 11.454, 11.251], [10.89, 6.184, 9.873], [8.583, 6.628, 10.169], [10.064, 6.74, 0.508], [10.383, 9.917, 5.232], [10.718, 4.15, 0.241], [7.686, 4.239, 1.217], [5.605, 2.229, 8.858], [10.324, 8.735, 10.657], [9.86, 5.142, 2.553], [0.368, 5.887, 1.546], [4.582, 1.153, 3.212], [10.276, 2.646, 7.146], [8.759, 0.029, 5.63], [7.06, 9.307, 10.508], [5.879, 0.3, 1.044], [2.504, 11.201, 4.235], [1.695, 8.837, 4.991], [11.061, 7.382, 5.982], [10.627, 0.197, 3.788], [7.886, 3.695, 6.656], [1.167, 4.614, 3.336], [4.23, 4.463, 3.439], [8.923, 7.835, 4.546], [2.433, 10.703, 6.857], [5.386, 10.445, 3.076], [9.33, 6.443, 7.664], [7.55, 6.371, 2.81], [3.356, 11.368, 1.715], [7.915, 3.997, 3.919], [9.049, 10.299, 8.97], [8.464, 10.454, 3.389], [1.778, 5.608, 5.774], [8.198, 1.857, 8.568], [5.069, 2.723, 4.895], [10.521, 11.53, 1.156], [2.776, 3.234, 4.902], [1.801, 6.925, 3.114], [10.215, 1.667, 11.387], [6.606, 0.967, 4.395], [11.132, 2.094, 1.904], [4.183, 9.389, 5.185], [11.435, 4.989, 7.389], [6.472, 0.72, 6.936], [11.065, 11.198, 10.428], [0.918, 2.618, 7.935]], "Si": [[10.114, 0.048, 11.516], [1.521, 4.319, 4.938], [8.237, 4.86, 2.539], [5.614, 9.672, 4.471], [10.568, 9.901, 9.491], [11.767, 3.363, 7.018], [2.705, 10.095, 5.439], [7.8, 10.599, 10.035], [10.003, 7.198, 10.866], [10.462, 5.996, 6.551], [9.483, 5.728, 9.108], [1.155, 8.351, 3.527], [7.144, 0.067, 5.616], [11.31, 2.619, 0.323], [10.725, 5.428, 1.233], [6.745, 1.146, 8.454], [5.22, 3.707, 9.51], [8.133, 4.658, 5.375], [7.504, 7.155, 4.226], [2.106, 11.009, 2.673], [8.886, 3.094, 7.807], [4.903, 11.754, 2.176], [10.421, 8.353, 4.82], [9.48, 11.051, 4.39], [11.228, 0.531, 2.331]]}}, "run_times": ["melt and quench on the learned potential PET-MAD-S 1.6 (with VASP's single points, to correct its pressure), 6 runs (97 to 103 atoms): 5,951 to 6,383 s each on 4 vCPUs (AMD EPYC).", "r²SCAN+rVV10 relaxation in VASP, 6 runs (97 to 103 atoms): 486 to 3,406 s each on 16 vCPUs (AMD EPYC).", "r²SCAN response to a field in VASP, 4 runs (97 to 103 atoms): 703 to 2,268 s each on 16 vCPUs (AMD EPYC, Intel Xeon).", "r²SCAN+rVV10 force constants in VASP, 4 runs (97 to 103 atoms): 462 to 1,414 s each on 16 vCPUs (AMD EPYC, Intel Xeon).", "r²SCAN+rVV10 elastic constants in VASP, 5 runs (97 to 103 atoms): 838 to 2,429 s each on 16 vCPUs (AMD EPYC, Intel Xeon).", "HSE06 levels in VASP, 4 runs (97 to 103 atoms): 167 to 294 s each on 16 vCPUs (AMD EPYC, Intel Xeon).", "r²SCAN optical spectrum in VASP, 4 runs (97 to 103 atoms): 600 to 1,291 s each on 16 vCPUs (AMD EPYC, Intel Xeon).", "r²SCAN response to a field in VASP (again, by damped steps, as the Born charges had missed their sum rule) (103 atoms): 3,022 s on 16 vCPUs (AMD EPYC).", "r²SCAN+rVV10 elastic constants in VASP, with no result: 1,372 s on 16 vCPUs (AMD EPYC)."]}